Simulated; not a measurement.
{"formula": "C4H2KN3O", "space_group": "P2_1/c", "property": "lattice thermal conductivity", "of": {"temperature_K": 600}, "method": {"name": "the phonons' Boltzmann equation with three-phonon, four-phonon and isotope scattering, and wave-like tunnelling between branches, on forces from r²SCAN+rVV10", "program": "The DFT code, phono3py 4.13 and FourPhonon 1.3, with our own scripts for the force constants", "known_error": "In our tests near 300 K, some in PBEsol, crystals that were too anharmonic for this method or had imaginary modes came out at 0.3 to 4 times the measured value."}, "notes": ["An element's sites are numbered in the order in which the structure lists them.", "Wavevectors q are in the reciprocal axes of the conventional cell.", "The remaining notes are on the crystal's structure and ground state.", "The gap in r²SCAN+rVV10 is typically 20 to 30% too narrow, by our tests."], "caution": "Some of these results are doubtful; see the notes after them.", "structure": {"cell": {"a": 8.175, "b": 3.748, "c": 19.017, "beta": 94.06}, "sites": [["K", "4e", 0.153, 0.1825, 0.0962], ["C", "4e", 0.167, 0.229, 0.325], ["C", "4e", 0.2432, 0.5616, 0.9365], ["C", "4e", 0.2938, 0.0992, 0.3757], ["C", "4e", 0.4592, 0.1428, 0.3656], ["O", "4e", 0.0183, 0.1936, 0.3365], ["N", "4e", 0.1932, 0.6939, 0.9861], ["N", "4e", 0.2111, 0.117, 0.7655], ["N", "4e", 0.4038, 0.6873, 0.1459], ["H", "4e", 0.124, -0.0146, 0.7342], ["H", "4e", 0.3293, 0.0621, 0.758]], "relaxed_in": "r²SCAN+rVV10", "starting_structure": "a measured one from the Crystallography Open Database"}, "values": {"conductivity_W_per_m_K": null}, "ground_state": {"method": "r²SCAN+rVV10", "program": "dft", "energy_above_hull_meV_per_atom": 193, "magnetic_order": "none"}, "notes_on_the_results": {"notes": ["The conductivity isn't settled, since the calculation gives its phonons a mean width of 59.1% of their frequencies, counting none as over 100%, which is too wide for the method, whose limit is 8%. That width may be the method's error, since the crystal has stiff bonds, with phonons up to 3626 cm⁻¹, and where such bonds swing, as in a molecular ion, this method can overstate four-phonon scattering. Without four-phonon scattering, whose calculated rates are unsure once they are so high, the mean width would be 6.1%. The fitted force constants give no imaginary phonon.", "Much of the heat would pass by tunnelling between modes, which this method overestimates in a crystal of weakly bound layers, chains or molecules. The solution itself came to 1.82 W/(m K), as a mean over directions. That and the figures below may be far off, and count as no values. In our tests, crystals that were too anharmonic mostly came out at 0.4 to 0.9 times their measured conductivities, but CuI at 4 times. The force constants were fitted to the forces in 70 randomly displaced supercells, with Born charges found by perturbation theory with r²SCAN.", "By direction, the solution came to 3.02 W/(m K) along a, 0.75 along b and 1.76 along c, and its principal values are 0.75, 1.54 and 3.17. The lowest lies along b. The lowest isn't settled, since much of it is tunnelling between modes, which this method overestimates across weakly bound layers or chains.", "The heat capacity is 2.30 MJ/(m³ K). In displacements as large as classical thermal motion's, the cubic forces are 22% of the harmonic ones. The strongest bonds set that figure, which says little of a loosely held atom. Over all the modes, most of which carry little heat, the phonons' widths are on average 59.1% of their frequencies, and would be 6.1% without four-phonon scattering. Four-phonon collisions make 67% of the scattering of those that carry the heat.", "Half of the heat is carried by phonons below 37 cm⁻¹, and nine tenths below 103, in a spectrum that reaches 3626 and whose widest gap runs from 2255 to 3303. Half is carried by free paths of over 1.1 nm, in modes that hold 0.56% of the heat capacity. Half is carried by phonons that are faster than 2.1 km/s, and half by those that live longer than 0.53 ps. These medians follow whichever modes still carry the heat, so more scattering can raise them.", "By frequency, in steps of 20 cm⁻¹ from zero, the shares of the heat are 10, 43, 18, 11, 7, 3, 2 and 2%, with 4% above 160. By branch, counted from the lowest at each wavevector, the first 6 carry 14, 26, 16, 8, 9 and 3%, and the other 126 together 24%.", "These are the 8 modes with the largest shares of the heat on this mesh of 81 wavevectors, each with its number of equivalent wavevectors, its frequency, speed and lifetime, and their joint share: branch 2 at q = (0, 1/9, 1/3), ×4, 24 cm⁻¹, 2.2 km/s, 2.9 ps, 10.4%; branch 5 at q = (0, 1/9, 1/3), ×4, 51 cm⁻¹, 3.8 km/s, 0.64 ps, 6.7%; branch 3 at q = (0, 1/9, 0), ×2, 37 cm⁻¹, 3.4 km/s, 1.2 ps, 5.7%; branch 2 at q = (0, 1/9, 0), ×2, 27 cm⁻¹, 2.4 km/s, 2.2 ps, 5.3%; branch 2 at q = (0, 0, 1/3), ×2, 17 cm⁻¹, 2.8 km/s, 2.5 ps, 3.9%; branch 3 at q = (0, 0, 1/3), ×2, 24 cm⁻¹, 3.4 km/s, 1.6 ps, 3.8%; branch 2 at q = (1/3, 1/9, 0), ×4, 37 cm⁻¹, 2.5 km/s, 0.44 ps, 2.4%; branch 1 at q = (0, 0, 1/3), ×2, 14 cm⁻¹, 2.3 km/s, 2.3 ps, 2.4%. The modes nearest Γ also stand for the longer waves that the mesh misses, so their shares, and those of the lowest frequencies, depend on the mesh. The four-phonon rates are sampled at random, so the lifetime and share of a mode that is scattered mostly that way can be far off.", "It would be 15% higher without four-phonon scattering, the same with one isotope of each element, and the same by relaxation times, which treat every collision as resisting the flow. Tunnelling between modes gives 96% of it, or 1.7 W/(m K), which is left out of the shares of the heat above. In grains of 100 nm, whose walls scatter every phonon, it is 1.82 W/(m K), or 100% as much. That includes 1.7 W/(m K) of tunnelling, which was calculated again with the walls' scattering added to the modes' widths. Of the heat in those grains, tunnelling aside, half is carried below 37 cm⁻¹ and nine tenths below 104, and the lowest three branches carry 56%. Tunnelling isn't calculated again for the mean values without four-phonon scattering and with one isotope of each element, but is held at 1.7 W/(m K).", "By the fitted force constants, the lowest optical mode at Γ is 35 cm⁻¹, moving the atoms mostly along a, with 34% of its kinetic energy on C (10% on C1), 26% on N (14% on N2 and 10% on N3), 25% on K and 13% on O; and the lowest mode of the waves that double the cell, at q = (0, 0, 1/2), is 20 cm⁻¹, moving the atoms mostly along a, with 33% of its kinetic energy on C, 29% on N (10% on N2 and 10% on N3), 27% on K and 11% on O. Under 40 cm⁻¹ the fit can be off by tens of cm⁻¹, and can hide a weak instability. A mode can be low because its atoms are heavy, so these shares needn't show which atom is held most loosely.", "At 600 K its phonons are strongly damped. Heat then also shifts their frequencies, which is left out, and can change the value by a third or more. The widths and the four-phonon share may be too high, and the conductivity too low, since the crystal has stiff bonds, with phonons up to 3626 cm⁻¹, and where such bonds swing, as in a molecular ion, this method can overstate four-phonon scattering. Hydrogen's zero-point motion is large, and its effect on the force constants is left out. In our test, r²SCAN gave LiH 1.5 times its measured conductivity, and NaH 3 times a pressed pellet's.", "In its harmonic spectrum, by frozen waves, a mode at Γ or on the zone's boundary is too soft, beside the calculation's noise, to be sure of its frequency or that it's real."]}, "run_times": {"this_property": ["Drawing of randomly displaced supercells: 7 s on 4 vCPUs (AMD EPYC).", "r²SCAN+rVV10 single point, 74 runs: from 9 s (132 atoms, 4 k-points) to 67 s (220 atoms, 4 k-points) on 16 vCPUs, summing to 24 min.", "r²SCAN DFPT permittivity and Born charges with their ground state (44 atoms, 16 k-points, further k-points of its own for the field's response): 19 s on 16 vCPUs (AMD EPYC).", "phono3py and FourPhonon, phonon Boltzmann transport with three-phonon scattering and randomly sampled four-phonon processes, after a fit of force constants to given forces (44 atoms, 81 three-phonon q-points): 24 min on 16 vCPUs (AMD EPYC).", "Together these used 13 vCPU-hours."]}}